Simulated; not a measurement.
{"formula": "Zn3AsP", "space_group": "P2_1/m", "property": "band gap under pressure", "method": {"name": "r²SCAN, from cells of slightly less and more volume with the shape and atoms relaxed, at 0 K", "program": "dft", "known_error": "In our tests of r²SCAN on nine mostly stiff crystals without moments, the gap's dE/d ln V was on average 1.0 eV from the measured one and its dE/dP 7 meV per GPa, though a soft crystal's error per GPa can be many times that."}, "caution": "Some of these results are doubtful; see the notes after them.", "structure": {"cell": {"a": 5.61, "b": 4.101, "c": 8.419, "beta": 91.51}, "sites": [["Zn", "2e", 0.0048, 0.25, 0.3447], ["Zn", "2e", 0.4878, 0.25, 0.3478], ["Zn", "2e", 0.8139, 0.25, 0.006], ["As", "2e", 0.2522, 0.25, 0.606], ["P", "2e", 0.2457, 0.25, 0.1109]], "relaxed_in": "r²SCAN", "starting_structure": "a calculated one from the Alexandria database"}, "values": {"gap_slope_with_pressure_meV_per_GPa": -161, "gap_slope_with_log_volume_eV": 5.33, "least_direct_gap_slope_with_log_volume_eV": null, "hydrostatic_bulk_modulus_GPa": 33.2}, "ground_state": {"method": "r²SCAN", "program": "dft", "energy_above_hull_meV_per_atom": 86, "band_gap_eV": 0.12, "magnetic_order": "none"}, "notes_on_the_results": {"notes": ["With 1% less and more volume (steps of 0.01 in ln V), and the shape and atoms relaxed, the pressure changes by +0.35 and −0.32 GPa, which is a bulk modulus of 33.2 GPa. Each 1% of volume changes a by 0.26%, b by 0.10% and c by 0.65%, and the angles too.", "The r²SCAN gap changes by −52 meV when squeezed and by +55 meV when stretched, so dE/d ln V is 5.33 eV and dE/dP is −160.7 meV per GPa.", "The least direct gap changes by −47 meV when squeezed and by +57 meV when stretched. Those make no single slope. The squeezed side alone gives a dE/d ln V of 4.73 eV and the stretched side 5.66, and neither counts as a result.", "The remaining notes are on the crystal's structure and ground state.", "In r²SCAN, a gap as narrow as this crystal's is often half the real one, or less."]}, "run_times": {"this_property": ["r²SCAN relaxation in a fixed cell, 7 runs (10 atoms, 210 k-points): from 7 s (1 step) to 22 s (5 steps) on 16 vCPUs (AMD EPYC), summing to 1.9 min.", "r²SCAN single point with band energies, 3 runs (10 atoms, 120 k-points): from 8 s (bands at 198 k-points) to 11 s (bands at 193 k-points) on 16 vCPUs (AMD EPYC), summing to 28 s.", "Together these used 37 vCPU-minutes."]}}